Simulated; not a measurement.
{"step": "CN* → C* + N*", "face": "Mo₅Si₃(110)", "about": "Part of a network of reactions for the thermal atomic layer deposition of Mo5Si3 on itself. The slab was cut from the crystal at rev-vdW-DF2's lattice (a = 9.661, c = 4.905 Å), and is 6.8 Å thick, with its lowest 39% of atoms held and Si outermost. In rev-vdW-DF2 it had the lowest surface energy of 18 endings of 3 low-index faces that aren't polar, each in its smallest cell, at chemical potentials midway between those of the film's equilibria with its two neighbouring solids. In rev-vdW-DF2's tests of this slab with Cl, CO and an adatom, a finer k-mesh than the energies' moved an energy of adsorption by up to 0.01 eV (0.7%), a wider cell (where the site was the same) by 0.010 eV (0.5%), and more held layers by 0.11 eV (5.8%), where the percentages are of those energies' mean size.", "method": "Plane-wave PAW DFT in our DFT code. rev-vdW-DF2 made the structures and vibrations, from starts that learned potentials proposed, and r²SCAN+rVV10, optB88-vdW and RPBE are single points on those structures. optB88-vdW is close kin to rev-vdW-DF2, so their agreement shows little, and RPBE has no dispersion, so it binds large fragments too weakly. A star marks what is adsorbed. Each fragment is alone in its cell on a clean face, where a film that grows is crowded and rough. Energies are electronic, with no zero-point energy unless they say so. The slab is Mo30Si24, with its lowest 21 atoms held, in a cell of 1.01 nm² by 22.5 Å, with a dipole correction. Its k-mesh is 2×2 shifted for structures and 3×3 for energies, which are extrapolated from a Gaussian smearing of 0.2 eV. Each energy had a search for lower electronic states. rev-vdW-DF2's also tested for a magnet, and the other methods have spin only where it found one. Wavenumbers are with the slab held still, so by the reduced mass the stretch of a bond to one of its atoms is too low, by up to about half where that atom is much the lighter. Reactants and products are each at their lowest found, and apart, from runs that aren't among those timed here. Atoms count as bonded within 1.22 times the sum of their covalent radii plus 0.1 Å, and hollows of different stacking aren't told apart.", "search": "The learned potential PET-MAD began 18 scans and 40 guesses with the bonds half made, and refined the lowest, which it also tried at 24 other places. Another learned potential climbed from 32 copies of the lowest tops. DFT tried 2 of the lowest paths, and a lower one may exist. Moves between sites and conformers are taken to be faster than the step. One calculator jumped between all these structures, which is the likely cause of any warning on its trajectory's energy.", "known_errors": ["Against 15 barriers of small molecules on Ru, Rh, Ir and NiAl, derived from measurements (three are those of functionals that match molecular beams, one of them RPBE), the mean absolute error was 0.41 eV (46% of the mean size) in rev-vdW-DF2, 0.50 (55%) in r²SCAN+rVV10, 0.35 (39%) in optB88-vdW and 0.16 (18%) in RPBE. On average rev-vdW-DF2 put the 7 from the gas 0.56 eV (77%) too low, the 5 splittings on the surface 0.29 eV (31%) too low and the 3 recombinations 0.28 eV (22%) too high. In rev-vdW-DF2, 29 differences between them of over 0.2 eV (0.87 on average) were 58% off, and 86% had the right sign. So rev-vdW-DF2 missed our pass mark (0.2 eV and 25%, with differences under 50% off and 85% right in sign). RPBE met it. Trends between faces are barely tested. No measured case had a halogen, a precursor or a large ligand, or was on Mo or a silicide.", "A random 162 steps were searched again on PET-MAD alone, about three times as hard and from another seed. In rev-vdW-DF2 its top was over 0.1 eV lower (about 14% of a typical barrier) in 24, and that much higher in 11. Only 10 of the lower ones were converged saddles that lead to the products, and those were at most 0.5 eV lower.", "As a test of the program alone, VASP made r²SCAN+rVV10 single points on the same structures for 1099 steps of smaller fragments without spin. Its barriers differed from our DFT code's by a mean 0.004 eV (0.6% of their mean size), and by at most 0.03."], "outcome": "The top is a saddle that was converged on DFT's forces, with a negative curvature along its mode. DFT relaxations from its two sides gave the structures before and after it. Those could stop at 0.05 eV/Å, so either may be a shelf and no true minimum.", "top_above_the_reactants_eV": {"rev-vdW-DF2": 2.01, "r²SCAN+rVV10": 2.12, "optB88-vdW": 2.12, "RPBE": 2.25, "range": "0.24 eV, 11% of their mean size (0.11 eV without RPBE)"}, "reaction_energy_eV": {"rev-vdW-DF2": 0.07, "r²SCAN+rVV10": 0.0, "optB88-vdW": 0.11, "RPBE": 0.29, "range": "0.29 eV, 247% of their mean size (0.11 eV without RPBE)", "signs": "too near zero to tell"}, "rates": {"about": "By transition-state theory, at kT/h over the highest in free energy of the top and the two sides, with no tunnelling, diffusion or count of equivalent paths. Where two fragments meet, a constant is per site, and is to be multiplied by both coverages. The adsorbate's atoms vibrate harmonically on a rigid slab, with imaginary modes and those under 50 cm⁻¹ raised to that, which understates the entropy of what is loosely bound.", "°C": [200, 300, 400], "forward": {"rev-vdW-DF2_zero_point_change_to_the_top_eV": -0.08, "rev-vdW-DF2_prefactor_over_the_top_at_300_°C_per_s": "2.4e+12", "log10_rate_constant_per_s": {"rev-vdW-DF2": [-8.2, -4.6, -2.0], "r²SCAN+rVV10": [-9.3, -5.5, -2.8], "optB88-vdW": [-9.4, -5.6, -2.9], "RPBE": [-10.8, -6.7, -3.8], "range": [2.6, 2.1, 1.8], "range_without_RPBE": [1.2, 1.0, 0.9]}}, "backward": {"rev-vdW-DF2_zero_point_change_to_the_top_eV": -0.06, "rev-vdW-DF2_prefactor_over_the_top_at_300_°C_per_s": "1.7e+13", "log10_rate_constant_per_s": {"rev-vdW-DF2": [-6.8, -3.2, -0.7], "r²SCAN+rVV10": [-8.7, -4.8, -2.1], "optB88-vdW": [-7.5, -3.8, -1.2], "RPBE": [-7.0, -3.4, -0.9], "range": [1.9, 1.6, 1.4], "range_without_RPBE": [1.9, 1.6, 1.4]}}}, "in_rev-vdW-DF2": {"apart": {"CN*": "C to 2 Mo; N to 1 Mo", "C*": "C to 2 Mo and 1 Si", "N*": "N to 2 Mo and 1 Si"}, "along_the_path": {"before": {"eV_against_the_top_on_the_structures_mesh": -1.48, "parting_C1–N2_Å": 1.24, "bonded": "C to 2 Mo and 1 Si; N to 2 Mo"}, "top": {"eV_against_the_top_on_the_structures_mesh": 0.0, "parting_C1–N2_Å": 1.86, "bonded": "C to 2 Mo and 1 Si; N to 2 Mo and 1 Si"}, "after": {"eV_against_the_top_on_the_structures_mesh": -1.73, "parting_C1–N2_Å": 2.95, "bonded": "C to 5 Mo and 1 Si; N to 2 Mo and 1 Si"}}, "at_the_top": {"bonds_to_the_slab_Å": {"C1–Si(s)": [1.97], "C1–Mo(s)": [2.03, 2.03], "N2–Si(s)": [1.85], "N2–Mo(s)": [2.09, 2.09]}, "own_bonds_Å": {"C1–N2": 1.86}, "bader_charge_e": -2.28, "bader_charges_e": {"C1": -0.99, "N2": -1.29}, "work_function_eV": {"clean": 4.92, "with_it": 5.11}, "d_band_centre_of_the_bonded_atoms_when_clean_eV": -0.32, "largest_move_of_a_slab_atom_Å": 0.17, "wavenumbers_cm-1": "350i 315 341 400 506 521", "structure_Å": "C1 0.00 0.00 0.21; N2 -1.36 1.26 0.23; Si(s) 1.22 -1.13 -0.85; Mo(s) 0.36 1.67 -0.89; Mo(s) -1.64 -0.48 -0.89; Si(s) -2.46 2.28 -0.85"}}, "run_times": ["a search for a fragment's poses with the learned potential PET-MAD (56 atoms): 106 s on 16 vCPUs (AMD EPYC).", "a search for a step's saddles with the learned potential PET-MAD (56 atoms): 257 s on 16 vCPUs (AMD EPYC).", "rev-vdW-DF2 search for a saddle and its ends in our DFT code, with the learned potential PET-MAD choosing the steps (56 atoms): 690 s on 16 vCPUs (Intel Xeon).", "rev-vdW-DF2 relaxation of a slab in our DFT code (54 atoms): 20 s on 16 vCPUs (AMD EPYC).", "rev-vdW-DF2 single point on a slab in our DFT code, with a search for lower electronic states, 3 runs (54 to 56 atoms): 14 to 304 s each on 16 vCPUs (AMD EPYC, Intel Xeon).", "r²SCAN+rVV10 single point on a slab in our DFT code, with a search for lower electronic states, 2 runs (54 to 56 atoms): 105 to 108 s each on 16 vCPUs (AMD EPYC, Intel Xeon).", "optB88-vdW single point on a slab in our DFT code, with a search for lower electronic states, 2 runs (54 to 56 atoms): 19 to 25 s each on 16 vCPUs (AMD EPYC).", "RPBE single point on a slab in our DFT code, with a search for lower electronic states, 2 runs (54 to 56 atoms): 16 to 27 s each on 16 vCPUs (AMD EPYC).", "searches for saddles and their ends with a learned potential, and not DFT (56 atoms): 17 s on one shared H100.", "rev-vdW-DF2 force constants of an adsorbate by finite differences in our DFT code (56 atoms): 169 s on 16 vCPUs (Intel Xeon)."]}